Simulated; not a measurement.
{"material": "Fm-3m ZrN(100) on I4/mcm Ta₂B(101)", "family": "joints between two conductors", "design": {"substrate": "Ta2B", "film": "ZrN", "fit": 1}, "method": "One abrupt interface between two stoichiometric slabs in vacuum, at 0 K, with the film strained to the substrate. Indices are on the axes of each space group's standard setting. Each crystal was relaxed beforehand in r²SCAN+rVV10 in VASP. The learned potential PET-MAD ranked its faces and endings, and with D3 chose the arrangement, and but for magnetic metals and some other magnets set the film's thinning and inner displacements and each slab's far face, which DFT holds as they are. r²SCAN+rVV10 in our DFT code (PAW, 480 eV, dipole correction) relaxed up to 6 Å on each side of the interface, and the same atoms of each slab alone, for up to three pairs of endings. The values are those of the pair with the highest work of separation less the cost of its two cuts, which is the potential's less what the bare slabs gain in DFT.", "check_against_measurements": {"summary": "The works were compared with published values for 30 pairs. The 6 pairs of solid elements, whose values rest on estimated surface energies, were 0.27 J/m² off (root mean square), but the 24 of a metal on a carbide, nitride or boride, mostly measured as liquid drops and then raised by 28% (the median by which the solid metals' calculated surface energies exceed their liquids' measured surface tensions), were 1.3 J/m² too high on average, and their differences hardly beat predicting none (1.15 against 1.26 J/m²). The work functions of 41 faces, nearly all of elements, were 0.31 eV off, and 0.11 eV too low on average. Works between other compounds, and the distance, are unchecked. About a fifth of the library was added after this comparison: most of its magnets, ordered alloys and semimetals, every crystal of over 24 atoms, and those with Pr, Nd or a noble gas.", "properties": {"work of separation": {"bar": "missed, with an error in a change of 1.18 J/m², against a bar of 0.45 and 1.44 for predicting no change", "least_change_taken_as_resolved": "1.45 J/m²"}, "contact potential": {"bar": "missed, with an error in a change of 0.41 eV, against a bar of 0.30 and 0.82 for predicting no change", "least_change_taken_as_resolved": "0.45 eV"}}}, "warnings": ["Nothing tests how far the two crystals would react in time, or whether this interface could be grown. Other faces, endings or oxygen contents can give very different values."], "substrate": {"formula": "Ta2B", "space_group": "I4/mcm", "lattice_lengths_A": [5.768, 5.768, 4.861], "face": "(101)", "cells_in_the_ending": 1, "outer_planes_before_relaxing": "Ta, B at 0.3 Å, Ta at 0.6 Å, Ta at 1.9 Å", "on_the_relaxed_bare_face": "each element's outermost atom lies at a depth of 0.0 Å for Ta and 0.5 Å for B", "bare_work_function_eV": 3.64}, "film": {"formula": "ZrN", "space_group": "Fm-3m", "lattice_lengths_A": [4.58, 4.58, 4.58], "face": "(100)", "cells_in_the_ending": 1, "outer_planes_before_relaxing": "ZrN, ZrN at 2.3 Å", "on_the_relaxed_bare_face": "each element's outermost atom lies at a depth of 0.0 Å for N and 0.2 Å for Zr", "note": "The lattice lengths are the unstrained crystal's, and the bare levels the strained film's.", "bare_work_function_eV": 2.21}, "fit": "8 cells of ZrN(100) on 4 of Ta₂B(101), with [001] along [1-1-1], in 87.0 Å² and 180 atoms; the film is strained by +3.8% and −0.1% in the plane and −0.4% along its normal", "values": {"work_of_separation_J_per_m2": 3.27, "shortest_distance_across_A": 2.1, "contact_potential_eV": -1.43}, "standard_errors": {}, "definitions": {"work_of_separation_J_per_m2": "The energy to part the interface into two relaxed slabs, with the film still strained.", "shortest_distance_across_A": "The shortest distance between an atom of the substrate and one of the film.", "contact_potential_eV": "The film's work function less the substrate's, on the bare faces that join."}, "search": ["the learned potential PET-MAD, with D3's dispersion, relaxed 32 placings, and has a work of separation of 3.31 J/m² for this one", "Ta₂B ends, before relaxing and in one cell of its face, in Ta, B at 0.3 Å, Ta at 0.6 Å, Ta at 1.9 Å", "ZrN ends, before relaxing and in one cell of its face, in ZrN, ZrN at 2.3 Å"], "other_endings": [], "bonding": "shortest distance across 2.10 Å (N–Ta, the film's atom first); contacts within 1.17 times their covalent radii and 0.7 Å of both atoms' shortest: N–Ta 8.0 per nm² at 2.10–2.29 Å, Zr–B 4.6 per nm² at 2.32–2.80 Å, Zr–Ta 5.7 per nm² at 2.68–2.94 Å", "structure": {"cell_A": [[4.748, 0.0, 0.0], [0.229, 18.328, 0.0], [0.0, 0.0, 38.4]], "symbols": "Ta B Ta Ta B Ta Ta B Ta Ta B Ta Ta B Ta Ta B Ta Ta B Ta Ta B Ta Ta B Ta Ta B Ta Ta B Ta Ta B Ta Ta B Ta Ta B Ta Ta B Ta Ta B Ta Ta B Ta Ta B Ta Ta B Ta Ta B Ta Ta B Ta Ta B Ta Ta B Ta Ta B Ta Ta B Ta Ta B Ta Ta B Ta Ta B Ta Zr N Zr N Zr N Zr N Zr N Zr N Zr N Zr N Zr N Zr N Zr N Zr N Zr N Zr N Zr N Zr N Zr N Zr N Zr N Zr N Zr N Zr N Zr N Zr N Zr N Zr N Zr N Zr N Zr N Zr N Zr N Zr N Zr N Zr N Zr N Zr N Zr N Zr N Zr N Zr N Zr N Zr N Zr N Zr N Zr N Zr N Zr N Zr N", "substrate_atoms": 84, "positions_from_the_learned_potential_A": [[2.13, 3.99, 6.62], [1.95, 1.55, 7.07], [4.45, 2.13, 7.12], [3.27, 0.01, 8.37], [0.96, 0.76, 8.57], [2.05, 2.87, 9.04], [4.39, 2.1, 10.22], [0.75, 4.22, 10.67], [1.94, 0.3, 10.85], [1.98, 2.73, 12.1], [4.35, 3.33, 12.41], [4.32, 0.88, 12.72], [1.85, 0.27, 14.0], [3.12, 2.45, 14.21], [0.71, 2.94, 14.64], [3.97, 0.83, 15.81], [1.47, 1.34, 16.37], [2.89, 3.5, 16.57], [0.37, 2.9, 17.99], [0.38, 0.53, 17.74], [2.61, 0.89, 18.3], [3.37, 8.58, 6.62], [3.2, 6.14, 7.07], [0.95, 6.71, 7.12], [4.51, 4.6, 8.37], [2.21, 5.35, 8.57], [3.29, 7.45, 9.04], [0.88, 6.68, 10.22], [1.99, 8.8, 10.67], [3.18, 4.89, 10.85], [3.22, 7.31, 12.1], [0.85, 7.91, 12.41], [0.81, 5.46, 12.72], [3.14, 4.85, 14.0], [4.48, 7.05, 14.08], [2.06, 7.54, 14.53], [0.62, 5.4, 15.78], [2.99, 5.9, 16.22], [4.42, 8.13, 16.22], [2.01, 7.61, 17.4], [1.86, 5.33, 17.73], [4.29, 6.38, 18.26], [4.62, 13.16, 6.62], [4.44, 10.72, 7.07], [2.19, 11.3, 7.12], [1.01, 9.18, 8.37], [3.45, 9.93, 8.57], [4.53, 12.03, 9.04], [2.13, 11.27, 10.22], [3.23, 13.38, 10.67], [4.43, 9.47, 10.85], [4.47, 11.89, 12.1], [2.1, 12.49, 12.41], [2.06, 10.04, 12.72], [4.45, 9.5, 13.91], [1.0, 11.66, 14.13], [3.33, 12.18, 14.59], [2.1, 10.04, 15.71], [4.42, 10.52, 16.28], [0.98, 12.62, 16.44], [3.58, 12.03, 18.02], [3.49, 9.71, 17.66], [1.16, 10.05, 18.23], [1.11, 17.74, 6.62], [0.94, 15.3, 7.07], [3.44, 15.88, 7.12], [2.26, 13.76, 8.37], [4.7, 14.51, 8.57], [1.03, 16.62, 9.04], [3.37, 15.85, 10.22], [4.48, 17.96, 10.67], [0.92, 14.05, 10.85], [0.97, 16.47, 12.1], [3.34, 17.08, 12.41], [3.3, 14.63, 12.72], [0.91, 14.05, 13.99], [2.15, 16.2, 14.19], [4.48, 16.72, 14.63], [3.18, 14.58, 15.79], [0.7, 15.05, 16.36], [1.98, 17.19, 16.5], [4.43, 16.61, 18.02], [4.47, 14.26, 17.74], [2.02, 14.57, 18.28], [2.02, 9.72, 31.59], [1.99, 7.43, 31.78], [4.4, 9.72, 29.42], [2.02, 9.72, 29.46], [2.02, 9.72, 27.16], [2.05, 12.01, 27.16], [4.4, 9.72, 24.88], [2.02, 9.72, 24.88], [1.88, 9.72, 22.53], [4.24, 9.72, 22.54], [3.94, 9.66, 20.22], [1.61, 9.73, 20.32], [2.08, 14.3, 31.59], [2.05, 12.01, 31.78], [4.45, 14.3, 29.42], [2.08, 14.3, 29.46], [2.08, 14.31, 27.16], [2.11, 16.6, 27.16], [4.45, 14.31, 24.88], [2.08, 14.31, 24.88], [2.03, 14.32, 22.58], [4.4, 14.31, 22.57], [4.34, 14.34, 20.24], [1.96, 14.37, 20.36], [4.43, 12.01, 31.59], [4.4, 9.72, 31.78], [2.05, 12.01, 29.42], [4.43, 12.01, 29.46], [4.43, 12.01, 27.16], [4.45, 14.31, 27.16], [2.05, 12.01, 24.88], [4.43, 12.01, 24.88], [4.27, 12.01, 22.54], [1.91, 12.02, 22.57], [1.74, 12.07, 20.31], [4.07, 12.02, 20.24], [1.91, 0.56, 31.59], [2.11, 16.6, 31.78], [4.28, 0.56, 29.42], [1.91, 0.56, 29.46], [1.91, 0.56, 27.16], [1.94, 2.85, 27.16], [4.28, 0.56, 24.88], [1.91, 0.56, 24.88], [2.03, 0.56, 22.58], [4.41, 0.55, 22.58], [4.66, 0.62, 20.25], [2.24, 0.62, 20.35], [4.48, 16.6, 31.59], [4.45, 14.3, 31.78], [2.11, 16.6, 29.42], [4.48, 16.59, 29.46], [4.48, 16.6, 27.16], [4.28, 0.56, 27.16], [2.11, 16.6, 24.88], [4.48, 16.6, 24.88], [4.53, 16.61, 22.56], [2.16, 16.61, 22.56], [2.22, 16.68, 20.27], [4.58, 16.66, 20.27], [1.97, 5.14, 31.59], [1.94, 2.85, 31.78], [4.34, 5.14, 29.42], [1.97, 5.14, 29.46], [1.97, 5.14, 27.16], [1.99, 7.43, 27.16], [4.34, 5.14, 24.88], [1.97, 5.14, 24.88], [2.04, 5.13, 22.7], [4.41, 5.14, 22.68], [4.52, 5.0, 20.54], [2.1, 5.1, 20.56], [4.31, 2.85, 31.59], [4.28, 0.56, 31.78], [1.94, 2.85, 29.42], [4.31, 2.85, 29.46], [4.31, 2.85, 27.16], [4.34, 5.14, 27.16], [1.94, 2.85, 24.88], [4.31, 2.85, 24.88], [4.44, 2.8, 22.63], [2.07, 2.83, 22.6], [2.24, 2.97, 20.33], [4.67, 2.86, 20.27], [4.37, 7.43, 31.59], [4.34, 5.14, 31.78], [1.99, 7.43, 29.42], [4.37, 7.43, 29.46], [4.37, 7.43, 27.16], [4.4, 9.72, 27.16], [1.99, 7.43, 24.88], [4.37, 7.43, 24.88], [4.31, 7.45, 22.58], [1.94, 7.43, 22.57], [1.88, 7.26, 20.27], [4.28, 7.27, 20.3]], "relaxed_positions_A": [[2.13, 3.99, 6.62], [1.95, 1.55, 7.07], [4.45, 2.13, 7.12], [3.27, 0.01, 8.37], [0.96, 0.76, 8.57], [2.05, 2.87, 9.04], [4.39, 2.1, 10.22], [0.75, 4.22, 10.67], [1.94, 0.3, 10.85], [1.98, 2.73, 12.1], [4.35, 3.33, 12.41], [4.32, 0.88, 12.72], [1.87, 0.22, 13.96], [2.92, 2.33, 14.5], [0.61, 3.0, 14.61], [4.19, 0.83, 15.87], [1.91, 1.52, 15.91], [2.82, 3.64, 16.64], [0.18, 2.9, 18.09], [-0.02, 0.53, 18.0], [2.31, 0.9, 18.22], [3.37, 8.58, 6.62], [3.2, 6.14, 7.07], [0.95, 6.71, 7.12], [4.51, 4.6, 8.37], [2.21, 5.35, 8.57], [3.29, 7.45, 9.04], [0.88, 6.68, 10.22], [1.99, 8.8, 10.67], [3.18, 4.89, 10.85], [3.22, 7.31, 12.1], [0.85, 7.91, 12.41], [0.81, 5.46, 12.72], [3.13, 4.77, 13.97], [4.34, 6.9, 14.24], [2.0, 7.57, 14.49], [0.71, 5.4, 15.82], [3.21, 6.09, 15.93], [4.45, 8.19, 16.21], [2.01, 7.48, 17.38], [1.21, 5.02, 18.11], [4.34, 6.66, 18.34], [4.62, 13.16, 6.62], [4.44, 10.72, 7.07], [2.19, 11.3, 7.12], [1.01, 9.18, 8.37], [3.45, 9.93, 8.57], [4.53, 12.03, 9.04], [2.13, 11.27, 10.22], [3.23, 13.38, 10.67], [4.43, 9.47, 10.85], [4.47, 11.89, 12.1], [2.1, 12.49, 12.41], [2.06, 10.04, 12.72], [4.44, 9.47, 13.92], [0.94, 11.61, 14.21], [3.31, 12.17, 14.58], [2.1, 10.04, 15.74], [4.42, 10.54, 16.29], [0.98, 12.62, 16.49], [3.54, 12.01, 18.04], [3.48, 9.66, 17.71], [1.17, 9.95, 18.27], [1.11, 17.74, 6.62], [0.94, 15.3, 7.07], [3.44, 15.88, 7.12], [2.26, 13.76, 8.37], [4.7, 14.51, 8.57], [1.03, 16.62, 9.04], [3.37, 15.85, 10.22], [4.48, 17.96, 10.67], [0.92, 14.05, 10.85], [0.97, 16.47, 12.1], [3.34, 17.08, 12.41], [3.3, 14.63, 12.72], [0.9, 14.02, 14.0], [2.12, 16.16, 14.24], [4.46, 16.73, 14.62], [3.18, 14.57, 15.79], [0.69, 15.05, 16.34], [1.98, 17.17, 16.5], [4.37, 16.6, 18.05], [4.43, 14.26, 17.75], [2.0, 14.6, 18.29], [1.94, 9.74, 31.61], [1.92, 7.45, 31.79], [4.32, 9.74, 29.43], [1.94, 9.74, 29.47], [1.94, 9.74, 27.17], [1.97, 12.04, 27.17], [4.32, 9.74, 24.89], [1.94, 9.74, 24.89], [1.82, 9.75, 22.56], [4.19, 9.74, 22.58], [3.94, 9.69, 20.25], [1.59, 9.74, 20.37], [2.0, 14.33, 31.61], [1.97, 12.03, 31.79], [4.37, 14.33, 29.43], [2.0, 14.33, 29.47], [2.0, 14.33, 27.17], [2.03, 16.62, 27.17], [4.37, 14.33, 24.89], [2.0, 14.33, 24.89], [1.95, 14.34, 22.57], [4.32, 14.34, 22.58], [4.28, 14.34, 20.24], [1.89, 14.39, 20.38], [4.35, 12.03, 31.61], [4.32, 9.74, 31.79], [1.97, 12.03, 29.43], [4.35, 12.03, 29.47], [4.35, 12.04, 27.17], [4.37, 14.33, 27.17], [1.97, 12.04, 24.89], [4.35, 12.04, 24.89], [4.22, 12.03, 22.57], [1.86, 12.04, 22.58], [1.68, 12.08, 20.28], [4.02, 12.03, 20.27], [1.83, 0.58, 31.61], [2.03, 16.62, 31.79], [4.2, 0.58, 29.43], [1.83, 0.58, 29.47], [1.83, 0.58, 27.17], [1.86, 2.87, 27.17], [4.2, 0.58, 24.89], [1.83, 0.58, 24.89], [1.93, 0.59, 22.59], [4.28, 0.58, 22.61], [4.45, 0.63, 20.3], [2.09, 0.67, 20.37], [4.4, 16.62, 31.61], [4.38, 14.33, 31.79], [2.03, 16.62, 29.43], [4.4, 16.62, 29.47], [4.4, 16.62, 27.17], [4.2, 0.58, 27.17], [2.03, 16.62, 24.89], [4.4, 16.62, 24.89], [4.43, 16.63, 22.57], [2.06, 16.63, 22.57], [2.1, 16.7, 20.25], [4.46, 16.67, 20.32], [1.89, 5.16, 31.61], [1.86, 2.87, 31.79], [4.26, 5.16, 29.43], [1.89, 5.16, 29.47], [1.89, 5.16, 27.17], [1.92, 7.45, 27.17], [4.26, 5.16, 24.89], [1.89, 5.16, 24.89], [1.96, 5.15, 22.71], [4.34, 5.16, 22.67], [4.45, 5.04, 20.47], [2.08, 5.13, 20.62], [4.23, 2.87, 31.61], [4.2, 0.58, 31.79], [1.86, 2.87, 29.43], [4.23, 2.87, 29.47], [4.23, 2.87, 27.17], [4.26, 5.16, 27.17], [1.86, 2.87, 24.89], [4.23, 2.87, 24.89], [4.33, 2.85, 22.63], [1.97, 2.86, 22.59], [2.14, 3.0, 20.23], [4.51, 2.87, 20.32], [4.29, 7.45, 31.61], [4.26, 5.16, 31.79], [1.92, 7.45, 29.43], [4.29, 7.45, 29.47], [4.29, 7.45, 27.17], [4.32, 9.74, 27.17], [1.92, 7.45, 24.89], [4.29, 7.45, 24.89], [4.26, 7.45, 22.61], [1.89, 7.45, 22.59], [1.86, 7.3, 20.31], [4.24, 7.35, 20.39]], "largest_force_eV_per_A": 0.046}, "run_times": ["structure search with the learned potential PET-MAD and D3 (180 atoms): 325 s on 16 vCPUs (AMD EPYC).", "r²SCAN+rVV10 relaxation of a slab in our DFT code, 3 runs (84 to 180 atoms): 199 to 2,569 s each on 16 vCPUs (Intel Xeon).", "r²SCAN+rVV10 single point of a slab in our DFT code (180 atoms): 326 s on 60 vCPUs (Intel Xeon).", "r²SCAN+rVV10 single point of a slab in our DFT code, 2 runs (84 to 96 atoms): 124 to 164 s each on 16 vCPUs (Intel Xeon)."]}